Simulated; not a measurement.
{"material": "Fm-3m VN(100) on Pm-3m NiAl(110)", "family": "joints between two conductors", "design": {"substrate": "NiAl", "film": "VN", "fit": 1}, "method": "One abrupt interface between two stoichiometric slabs in vacuum, at 0 K, with the film strained to the substrate. Indices are on the axes of each space group's standard setting. Each crystal was relaxed beforehand in r²SCAN+rVV10 in VASP. The learned potential PET-MAD ranked its faces and endings, and with D3 chose the arrangement, and but for magnetic metals and some other magnets set the film's thinning and inner displacements and each slab's far face, which DFT holds as they are. r²SCAN+rVV10 in our DFT code (PAW, 480 eV, dipole correction) relaxed up to 6 Å on each side of the interface, and the same atoms of each slab alone, for up to three pairs of endings. The values are those of the pair with the highest work of separation less the cost of its two cuts, which is the potential's less what the bare slabs gain in DFT.", "check_against_measurements": {"summary": "The works were compared with published values for 30 pairs. The 6 pairs of solid elements, whose values rest on estimated surface energies, were 0.27 J/m² off (root mean square), but the 24 of a metal on a carbide, nitride or boride, mostly measured as liquid drops and then raised by 28% (the median by which the solid metals' calculated surface energies exceed their liquids' measured surface tensions), were 1.3 J/m² too high on average, and their differences hardly beat predicting none (1.15 against 1.26 J/m²). The work functions of 41 faces, nearly all of elements, were 0.31 eV off, and 0.11 eV too low on average. Works between other compounds, and the distance, are unchecked. About a fifth of the library was added after this comparison: most of its magnets, ordered alloys and semimetals, every crystal of over 24 atoms, and those with Pr, Nd or a noble gas.", "properties": {"work of separation": {"bar": "missed, with an error in a change of 1.18 J/m², against a bar of 0.45 and 1.44 for predicting no change", "least_change_taken_as_resolved": "1.45 J/m²"}, "contact potential": {"bar": "missed, with an error in a change of 0.41 eV, against a bar of 0.30 and 0.82 for predicting no change", "least_change_taken_as_resolved": "0.45 eV"}}}, "warnings": ["VN is taken to have no magnetic order, and so has no spin here, whether or not r²SCAN would give it a moment.", "Nothing tests how far the two crystals would react in time, or whether this interface could be grown. Other faces, endings or oxygen contents can give very different values."], "substrate": {"formula": "NiAl", "space_group": "Pm-3m", "lattice_lengths_A": [2.857, 2.857, 2.857], "face": "(110)", "cells_in_the_ending": 1, "outer_planes_before_relaxing": "NiAl, NiAl at 2.0 Å", "on_the_relaxed_bare_face": "each element's outermost atom lies at a depth of 0.0 Å for Al and 0.2 Å for Ni", "bare_work_function_eV": 4.89}, "film": {"formula": "VN", "space_group": "Fm-3m", "lattice_lengths_A": [4.099, 4.099, 4.099], "face": "(100)", "cells_in_the_ending": 1, "outer_planes_before_relaxing": "VN, VN at 2.0 Å", "on_the_relaxed_bare_face": "each element's outermost atom lies at a depth of 0.0 Å for N and 0.3 Å for V", "note": "The lattice lengths are the unstrained crystal's, and the bare levels the strained film's.", "bare_work_function_eV": 3.74}, "fit": "4 cells of VN(100) on 3 of NiAl(110), with [001] along [1-10], in 34.6 Å² and 84 atoms; the film is strained by +4.5% and −1.4% in the plane and −0.5% along its normal", "values": {"work_of_separation_J_per_m2": 1.77, "shortest_distance_across_A": 1.93, "contact_potential_eV": -1.15}, "standard_errors": {}, "definitions": {"work_of_separation_J_per_m2": "The energy to part the interface into two relaxed slabs, with the film still strained.", "shortest_distance_across_A": "The shortest distance between an atom of the substrate and one of the film.", "contact_potential_eV": "The film's work function less the substrate's, on the bare faces that join."}, "search": ["the learned potential PET-MAD, with D3's dispersion, relaxed 32 placings, and has a work of separation of 1.95 J/m² for this one", "NiAl ends, before relaxing and in one cell of its face, in NiAl, NiAl at 2.0 Å", "VN ends, before relaxing and in one cell of its face, in VN, VN at 2.0 Å"], "other_endings": [], "bonding": "shortest distance across 1.93 Å (N–Ni, the film's atom first); contacts within 1.17 times their covalent radii and 0.7 Å of both atoms' shortest: N–Ni 5.8 per nm² at 1.93–1.94 Å, N–Al 5.8 per nm² at 1.98–2.10 Å, V–Ni 5.8 per nm² at 2.58–2.63 Å, V–Al 5.8 per nm² at 2.64–2.70 Å", "structure": {"cell_A": [[0.0, 4.041, 0.0], [-8.572, 0.0, 0.0], [0.0, 0.0, 35.84]], "symbols": "Ni Al Ni Al Ni Al Ni Al Ni Al Ni Al Ni Al Ni Al Ni Al Ni Al Ni Al Ni Al Ni Al Ni Al Ni Al Ni Al Ni Al Ni Al V N V N V N V N V N V N V N V N V N V N V N V N V N V N V N V N V N V N V N V N V N V N V N V N", "substrate_atoms": 36, "positions_from_the_learned_potential_A": [[-5.71, 2.02, 6.77], [-4.29, 0.0, 6.63], [-5.72, 4.04, 8.75], [-4.29, 2.02, 8.69], [-5.71, 2.02, 10.72], [-4.29, 4.04, 10.73], [-5.67, 0.0, 12.74], [-4.28, 2.02, 12.73], [-5.59, 2.02, 14.76], [-4.28, 0.0, 14.98], [-6.04, 0.0, 17.09], [-4.29, 2.02, 16.95], [-2.86, 2.02, 6.77], [-1.43, 0.0, 6.63], [-2.86, 4.04, 8.75], [-1.43, 2.02, 8.69], [-2.86, 2.02, 10.72], [-1.43, 4.04, 10.73], [-2.9, 0.0, 12.74], [-1.47, 2.02, 12.72], [-2.96, 2.02, 14.77], [-1.52, 0.0, 14.7], [-2.5, 0.0, 17.11], [-1.32, 2.02, 16.61], [-8.57, 2.02, 6.77], [-7.14, 0.0, 6.63], [-0.0, 4.04, 8.75], [-7.14, 2.02, 8.69], [-8.57, 2.02, 10.72], [-7.14, 4.04, 10.73], [-0.0, 0.0, 12.74], [-7.1, 2.02, 12.72], [-0.01, 2.02, 14.61], [-7.05, 0.0, 14.69], [-8.57, 0.0, 16.43], [-7.23, 2.02, 16.55], [-0.18, 2.04, 28.97], [-6.54, 2.04, 29.21], [-8.47, 0.01, 27.16], [-8.52, 2.03, 27.09], [-0.11, 2.04, 25.07], [-0.11, 0.02, 25.07], [-8.53, 0.01, 23.07], [-8.44, 2.03, 23.03], [-8.32, 2.03, 20.91], [-0.01, 0.01, 20.99], [-8.3, 0.01, 19.05], [-8.54, 2.03, 18.98], [-4.47, 2.04, 28.97], [-2.25, 2.04, 29.21], [-4.18, 0.01, 27.16], [-4.23, 2.03, 27.09], [-4.4, 2.04, 25.07], [-4.4, 0.02, 25.07], [-4.22, 0.0, 23.1], [-4.14, 2.02, 23.03], [-4.07, 2.03, 20.92], [-4.29, 0.0, 21.03], [-4.22, 0.0, 19.04], [-4.32, 2.02, 18.95], [-2.32, 0.02, 28.97], [-0.11, 0.01, 29.21], [-2.04, 2.03, 27.16], [-2.09, 0.01, 27.09], [-2.25, 0.02, 25.07], [-2.25, 2.04, 25.07], [-1.87, 2.01, 23.16], [-2.08, 4.04, 23.04], [-2.25, 4.04, 21.01], [-2.02, 2.02, 21.06], [-2.31, 2.02, 19.09], [-2.15, 0.0, 19.0], [-6.61, 0.02, 28.97], [-4.4, 0.01, 29.21], [-6.32, 2.03, 27.16], [-6.37, 0.01, 27.09], [-6.54, 0.02, 25.07], [-6.54, 2.04, 25.07], [-6.14, 2.02, 23.17], [-6.37, 0.0, 23.06], [-6.52, 4.04, 21.06], [-6.31, 2.02, 21.07], [-6.45, 2.03, 19.08], [-6.33, 0.0, 19.01]], "relaxed_positions_A": [[-5.71, 2.02, 6.77], [-4.29, 0.0, 6.63], [-5.72, 4.04, 8.75], [-4.29, 2.02, 8.69], [-5.71, 2.02, 10.72], [-4.29, 4.04, 10.73], [-5.64, -0.0, 12.75], [-4.25, 2.02, 12.77], [-5.58, 2.02, 14.72], [-4.29, -0.0, 14.97], [-6.07, -0.0, 17.05], [-4.41, 2.02, 16.96], [-2.86, 2.02, 6.77], [-1.43, 0.0, 6.63], [-2.86, 4.04, 8.75], [-1.43, 2.02, 8.69], [-2.86, 2.02, 10.72], [-1.43, 4.04, 10.73], [-2.89, 0.0, 12.74], [-1.48, 2.02, 12.74], [-2.91, 2.02, 14.96], [-1.54, -0.0, 14.74], [-2.62, -0.0, 17.07], [-1.18, 2.02, 16.94], [-8.57, 2.02, 6.77], [-7.14, 0.0, 6.63], [-0.0, 4.04, 8.75], [-7.14, 2.02, 8.69], [-8.57, 2.02, 10.72], [-7.14, 4.04, 10.73], [-0.04, -0.0, 12.77], [-7.13, 2.02, 12.74], [-0.1, 2.02, 14.67], [-7.07, -0.0, 14.66], [-8.57, -0.0, 16.42], [-7.19, 2.02, 16.46], [-0.4, 2.02, 28.97], [-6.76, 2.02, 29.21], [-8.68, -0.0, 27.16], [-8.73, 2.01, 27.09], [-0.33, 2.02, 25.07], [-0.33, 0.0, 25.07], [-8.77, 0.0, 23.07], [-8.66, 2.02, 23.0], [-8.58, 2.02, 20.87], [-0.24, 0.0, 20.98], [-8.54, -0.0, 19.01], [-8.89, 2.02, 18.86], [-4.69, 2.02, 28.97], [-2.47, 2.02, 29.21], [-4.4, -0.0, 27.16], [-4.45, 2.01, 27.09], [-4.62, 2.02, 25.07], [-4.62, 0.0, 25.07], [-4.5, -0.0, 23.06], [-4.39, 2.02, 23.03], [-4.27, 2.02, 20.96], [-4.55, 0.0, 21.05], [-4.44, -0.0, 19.13], [-4.58, 2.02, 18.93], [-2.54, 0.0, 28.97], [-0.33, -0.0, 29.21], [-2.26, 2.02, 27.16], [-2.31, -0.01, 27.09], [-2.47, 0.0, 25.07], [-2.47, 2.02, 25.07], [-2.07, 2.02, 23.15], [-2.34, 4.04, 23.07], [-2.48, 4.04, 21.07], [-2.21, 2.02, 21.09], [-2.59, 2.02, 19.18], [-2.41, 0.0, 18.98], [-6.83, 0.0, 28.97], [-4.62, -0.0, 29.21], [-6.54, 2.02, 27.16], [-6.59, -0.01, 27.09], [-6.76, 0.0, 25.07], [-6.76, 2.02, 25.07], [-6.41, 2.02, 23.15], [-6.63, 0.0, 23.05], [-6.75, 4.04, 21.03], [-6.54, 2.02, 21.06], [-6.77, 2.02, 19.13], [-6.55, 0.0, 18.93]], "largest_force_eV_per_A": 0.064}, "run_times": ["structure search with the learned potential PET-MAD and D3 (84 atoms): 106 s on 16 vCPUs (Intel Xeon).", "r²SCAN+rVV10 relaxation of a slab in our DFT code, 3 runs (36 to 84 atoms): 38 to 365 s each on 16 vCPUs (AMD EPYC).", "r²SCAN+rVV10 single point of a slab in our DFT code, 3 runs (36 to 84 atoms): 18 to 100 s each on 16 vCPUs (AMD EPYC, Intel Xeon)."]}